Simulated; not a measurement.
{"formula": "Na4Cd3MoO8", "space_group": "R-3m", "property": "relaxed structure and formation energy", "method": {"name": "r²SCAN", "program": "dft", "known_error": "On oxides and halides in our tests, it missed measured formation enthalpies by 0.07 eV per atom and volumes by 1% on average. Its competing phases and elements may have used any of our builds. Put on one zero, their energies agreed within 0.13 meV per atom in nine of ten, but about one magnetic run in fifty ended in another state."}, "notes": ["A learned potential took the relaxation's first steps, and DFT finished it. No distortion of lower symmetry was looked for, except any that an order of spins or orbitals brings, so the crystal may be unstable against one.", "The hull is built from a list of measured and predicted phases of these elements, in the same method. Most of those were relaxed by a learned potential and then loosely by DFT, which in a few left the potential's cell as it was.", "In our tests the cohesive energies of 22 transition metals missed by 0.4 eV per atom on average, and a compound carries its elements' errors in proportion.", "A label such as Na1 counts that element's sites, in the structure's order.", "The formation energy is relative to bcc Na, hcp Cd, bcc Mo and O₂ molecules.", "Our list of phases has no other structure of this formula, so none was compared.", "The gap in r²SCAN is typically 20 to 30% too narrow, by our tests."], "caution": "Some of these results are doubtful; see the notes after them.", "values": {"formation_energy_eV_per_atom": -1.683, "energy_above_hull_meV_per_atom": 77, "cohesive_energy_eV_per_atom": 3.92, "band_gap_eV": 2.02, "density_g_per_cm3": 5.38, "volume_Å3_per_atom": 12.59, "magnetic_order": "none", "dimensions_of_bonding": 3, "is_polar": false, "nearest_neighbours_Å": {"Mo–O": 1.95, "Cd–O": 2.2, "Na–O": 2.33}, "neighbours": {"Na1": "6 O at 2.70 Å [NaO₆ octahedron]", "Na2": "6 O (4 at 2.33 and 2 at 2.47 Å) [NaO₆ octahedron, angles 72 to 108°]", "Cd": "6 O (2 at 2.20 and 4 at 2.38 Å) [CdO₆ octahedron, angles 71 to 109°]", "Mo": "6 O at 1.95 Å [MoO₆ octahedron]", "O1": "3 Cd at 2.20 Å and 3 Na at 2.47 Å", "O2": "1 Mo at 1.95 Å, 3 Na (2 at 2.33 and 1 at 2.70 Å) and 2 Cd at 2.38 Å"}, "shortest_distances_of_other_pairs_Å": {"Na–Cd": 3.27, "Na–Mo": 3.27, "Na–Na": 3.31, "Cd–Cd": 3.31, "Cd–Mo": 3.31}, "lowest_mixture_of_other_formulas": [{"formula": "Na4MoO5", "space_group": "P-1", "share_of_atoms": 0.625, "formation_energy_eV_per_atom": -2.061}, {"formula": "CdO", "space_group": "Fm-3m", "share_of_atoms": 0.375, "formation_energy_eV_per_atom": -1.257, "structure_is_from": "the Materials Project"}], "energy_above_that_mixture_meV_per_atom": 77}, "structure": {"cell": {"a": 6.625, "c": 15.899}, "sites": [["Na", "3a", 0, 0, 0], ["Na", "9e", 0.5, 0, 0], ["Cd", "9d", 0.5, 0, 0.5], ["Mo", "3b", 0, 0, 0.5], ["O", "6c", 0, 0, 0.2354], ["O", "18h", 0.1385, 0.8615, 0.5713]], "relaxed_in": "r²SCAN", "before_relaxation": {"source": "a calculated one from the Alexandria database", "space_group": "R-3m", "cell": {"a": 6.74, "c": 16.193}, "sites": [["Na", "3a", 0, 0, 0], ["Na", "9e", 0.5, 0, 0], ["Cd", "9d", 0.5, 0, 0.5], ["Mo", "3b", 0, 0, 0.5], ["O", "6c", 0, 0, 0.2345], ["O", "18h", 0.1382, 0.8618, 0.5714]]}}, "notes_on_the_results": {"notes": ["Through its 6 O, Na1 shares edges with 6 Na and 6 Cd, and corners with 6 Mo. Through its 6 O, Na2 shares edges with 6 Na, 4 Cd and 2 Mo, and corners with 6 Cd. Through its 6 O, Cd shares edges with 6 Na, 4 Cd and 2 Mo, and corners with 6 Na. Through its 6 O, Mo shares edges with 6 Na and 6 Cd, and corners with 6 Na.", "No moments survive from a start with parallel spins.", "Whether the band gap is direct is left open, since the calculated cell is nearly 4 copies of a smaller one, whose bands it folds together."]}, "run_times": {"relaxation_and_ground_state": ["The learned potential PET-MAD, first guess at the structure, which DFT may not use (16 atoms): 9 s on 4 vCPUs (AMD EPYC).", "r²SCAN single point, 2 runs (16 atoms): 19 s (4×4×4 k-mesh, spin-polarised) and 19 s (6×6×6 k-mesh) on 4 vCPUs (Intel Xeon).", "r²SCAN relaxation (16 atoms, 4×4×4 k-mesh, 6 steps): 22 s on 4 vCPUs (Intel Xeon).", "r²SCAN single point with band energies, 3 runs (16 atoms, 4×4×4 k-mesh): from 14 s (bands at 15 k-points) to 21 s (bands at 60 k-points) on 4 vCPUs (Intel Xeon), summing to 55 s.", "Together these used 8.3 vCPU-minutes."]}}